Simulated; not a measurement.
{"formula": "BaCu(SeO4)2", "space_group": "P-1", "property": "electric field gradients and quadrupole couplings", "method": {"name": "r²SCAN+U (U = 3 eV on Cu)", "program": "dft", "known_error": "In our tests on 74 crystals, none a known magnet or with a U, 83 quadrupole couplings lay typically 10% from the measured ones, but small ones can be far off, and in four salts with nearly degenerate d orbitals Fe's Mössbauer splittings were mostly 1.6 to 3 times too large."}, "notes": ["The gradients are for atoms at rest. Vzz is the tensor's principal value of largest size. A coupling is the size of eQVzz/h, for the isotope's tabulated quadrupole moment Q (Stone, IAEA, INDC(NDS)-0833, 2021). A site's number counts its element's sites in the structure's order.", "The gradients are those of the magnetic state, whose order, uneven filling of the orbitals or slight distortion can give a site a gradient or an asymmetry that the structure's symmetry forbids. Where it makes a site's atoms differ, the largest is given. An NQR line leaves out the hyperfine field of that order, which would split it.", "The remaining notes are on the crystal's structure and ground state.", "In our tests on ten oxides and oxychlorides of divalent Cu, the gap in r²SCAN with a U missed measured ones by 0.4 eV on average, and was from 1.0 too narrow to 0.4 too wide.", "r²SCAN+U can choose the wrong magnetic order, or give one to a crystal that really has none.", "With a U, an order of the d orbitals can distort a crystal far more than it really does."], "caution": "Some of these results are doubtful; see the notes after them.", "structure": {"cell": {"a": 4.937, "b": 5.008, "c": 8.048, "alpha": 88.13, "beta": 72.35, "gamma": 61.76}, "sites": [["Ba", "1a", 0, 0, 0], ["Cu", "1g", 0, 0.5, 0.5], ["Se", "2i", 0.4988, 0.7442, 0.277], ["O", "2i", 0.1421, 0.7522, 0.3376], ["O", "2i", 0.2258, 0.5429, 0.656], ["O", "2i", 0.3658, 0.3285, 0.9401], ["O", "2i", 0.4645, 0.0757, 0.3245]], "relaxed_in": "r²SCAN+U (U = 3 eV on Cu)", "starting_structure": "a calculated one from the Alexandria database"}, "values": {"sites": {"Ba": {"Vzz_1e21_V_per_m2": 7.27, "asymmetry": 0.21, "isotope": "137Ba", "quadrupole_coupling_size_MHz": 41.5, "highest_NQR_line_MHz": 20.9}, "Cu": {"Vzz_1e21_V_per_m2": -23.5, "asymmetry": 0.05, "Vzz_axis": "at 86° to its shortest bond (to O)", "isotope": "63Cu", "quadrupole_coupling_size_MHz": 125, "highest_NQR_line_MHz": 62.6}, "Se": {"Vzz_1e21_V_per_m2": -2.3, "asymmetry": 0.94}, "O1": {"Vzz_1e21_V_per_m2": 17.4, "asymmetry": 0.37, "isotope": "17O", "quadrupole_coupling_size_MHz": 10.8, "highest_NQR_line_MHz": 3.15}, "O2": {"Vzz_1e21_V_per_m2": 17.2, "asymmetry": 0.37, "isotope": "17O", "quadrupole_coupling_size_MHz": 10.7, "highest_NQR_line_MHz": 3.12}, "O3": {"Vzz_1e21_V_per_m2": 16.3, "asymmetry": 0.04, "isotope": "17O", "quadrupole_coupling_size_MHz": 10.1, "highest_NQR_line_MHz": 3.03}, "O4": {"Vzz_1e21_V_per_m2": 17.7, "asymmetry": 0.17, "isotope": "17O", "quadrupole_coupling_size_MHz": 11.0, "highest_NQR_line_MHz": 3.27}}}, "ground_state": {"method": "r²SCAN+U", "program": "dft", "energy_above_hull_meV_per_atom": 37, "magnetic_order": "ferromagnetic", "kind_of_order_is_decided_in_this_method": false}, "notes_on_the_results": {"notes": ["By Löwdin's projections, Cu's d orbitals hold 9.20 electrons, and dxy + dx²−y² − (dxz + dyz)/2 − dz² is −0.73, with z along the axis of Vzz. These counts move charge from anions to cations, so they compare only between sites with like neighbours, and to about 0.03 electron. A positive imbalance makes Vzz more positive, but uneven p orbitals, which aren't counted, often outweigh it.", "Where the asymmetry is near 1, Vzz's sign and axis say little.", "The remaining notes are on the crystal's structure and ground state.", "The crystal's relaxation began in space group R-3 with 12 atoms in the primitive cell, and didn't keep that symmetry.", "The magnetic order is undecided, since the lowest states are too close to rank with confidence.", "The gap depends on the order: in r²SCAN+U and on the same k-points, another state, with opposed spins and no net moment, has a gap that is 0.12 eV wider.", "The electrons with a U may settle in several states, and this is the lowest that a search found in this cell."]}, "run_times": {"this_property": ["r²SCAN+U single point with electric field gradients (12 atoms, 256 k-points, spin-polarised): 39 s on 16 vCPUs (AMD EPYC).", "r²SCAN+U single point (12 atoms, 256 k-points, spin-polarised): 47 s on 16 vCPUs (AMD EPYC).", "Together these used 23 vCPU-minutes."]}}